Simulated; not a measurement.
{"material": "amorphous SiO₂/largely crystalline HfO₂ with an oxide layer of 75% Dy and 25% Sm", "family": "dipole layers between amorphous silica and largely crystalline hafnia", "design": {"dopant": "Dy", "codopant": "Sm", "share": 25}, "added_cations_1e14_per_cm2": {"Dy": 5.44, "Sm": 1.81}, "method": "Learned potentials made this structure. NEP89 quenched the two films, and PET-MAD relaxed them, and then, with every mass set to 25 u, melted the middle of the stack at 5000 K, held it at 3200 K for 4.5 ps, cooled it to 1400 K in 9 ps and then to 100 K, and relaxed it. r²SCAN in our DFT code at 500 eV (PAW, Γ point, dipole correction) then relaxed it for up to 12 steps, towards 0.12 eV/Å. Atoms tagged 0 stayed where the potentials put them, and those tagged 2 moved as one body. The undoped stacks' and crystalline oxides' values were calculated beforehand in our DFT code, with the same PAW files. A threshold shift is the vacuum step of a blank, which is the same stack with a layer of HfO₂, less this stack's. The learned potential is poor for open 4f shells, so it melted Y in place of Dy, and only the DFT relaxation tells the two apart. There Dy is trivalent, with its 4f electrons held in the core, so their levels are left out of the gap. The learned potential is poor for open 4f shells, so it melted Y in place of Sm, and only the DFT relaxation tells the two apart. There Sm is trivalent, with its 4f electrons held in the core, so their levels are left out of the gap.", "check_against_measurements": "This method missed its check: for six elements, differences between mean shifts were 0.32 V off, where 0.25 was allowed and predicting no change gives 0.44. That supports a large change's direction, and not its size. The other quantities are unchecked. Measured with Dy alone, in other stacks: about −0.25 V from a 1 nm cap, of which an unknown share reached the interface (Van Elshocht et al., Journal of Vacuum Science and Technology B 27, 209, 2009). No measured shift was compared for Sm.", "limits": "There is no silicon channel, gate metal or fixed charge, and the layer was put at the interface by hand. The potentials have no explicit long-range electrostatics. PET-MAD's energies favour large dipoles more than r²SCAN's do, so it probably exaggerates differences between layers. The slab's free faces can set its gap. The melt's height is fixed by an assumed volume for each oxide, which the added thickness mostly repeats.", "note": "This is one small glass. Its step scatters from glass to glass by 0.6 to 1.2 V, depending on the layer, so only the mean of many is a prediction. A state's shares are as our DFT code divides it among the atoms, and another division would give other shares.", "caution": "Some of these results are doubtful; see the notes after them.", "zero_of_the_shifts": "The blank only adds HfO₂ to HfO₂, which should shift nothing, yet its vacuum step lies 0.26 ± 0.05 V from that of the stack with no layer, for an unknown cause. So the zero of these shifts is unsure by about that much, and those from the blank were mostly more negative than the measured ones.", "threshold_shift_of_all_cells_V": {"mean": -0.396, "standard_error": 0.062, "cells": 128, "mean_from_the_stack_with_no_layer": -0.131}, "r2SCAN": {"vacuum_step_hafnia_less_silica_eV": -0.973, "slab_gap_eV": 4.29, "highest_filled_state_shares": {"O": 0.94, "Si": 0.0, "Hf": 0.04, "Dy": 0.01, "Sm": 0.0}, "lowest_empty_state_shares": {"O": 0.4, "Si": 0.0, "Hf": 0.6, "Dy": 0.01, "Sm": 0.0}, "threshold_shift_V": -0.025, "largest_force_left_eV_per_angstrom": 0.069, "dopants": {"Dy": {"effective_coordination_number": 5.65, "oxygen_bond_angstrom": 2.291, "share_of_its_oxygens_on_Si": 0.19, "share_of_its_oxygens_on_Hf": 0.81}, "Sm": {"effective_coordination_number": 5.69, "oxygen_bond_angstrom": 2.351, "share_of_its_oxygens_on_Si": 0.75, "share_of_its_oxygens_on_Hf": 0.42}}, "Si_O_Si_bridges": 43, "oxygens_on_one_Si": 10, "O_O_bonds": 0}, "structure_from_the_learned_potentials": {"cell_angstrom": [10.5, 10.5, 30.0], "elements": "O O Si Si Si Si O Si O O O Si O O O O O O O O Si Si Si Si O O O O O O O Si O O O O O O Si O Si O O O Si Si Si Si O O Si Si Si O O O Si O O O O O O Si Si Si O O O O O O Hf O O O Hf O Hf O O Hf Hf O Hf O O O O Hf O Hf Hf O O O O O O O O O O O O O O O O Hf O O Hf Hf O Hf O O O O Hf Hf Hf O Hf Hf Hf Hf O O O O O O Hf O O O O Hf Hf O O Hf O Dy Dy O O Sm O O Dy Dy O O O O O O Sm O Dy Dy", "tags": "01000011111001110101001001000010001001101101101111101111101100010011000011211122222122212221112211222121211111121222211212121221121122211211212111111111111111111111", "positions_angstrom": [[1.488, 1.186, 7.294], [3.39, 1.171, 10.436], [5.208, 3.607, 6.638], [2.001, 6.512, 8.859], [0.108, 1.765, 7.988], [2.524, 10.424, 7.068], [1.762, 1.785, 12.156], [7.818, 0.92, 11.918], [4.91, 3.627, 12.963], [6.141, 5.94, 12.716], [7.2, 0.595, 10.464], [10.142, 4.735, 8.288], [2.964, 9.984, 8.587], [10.057, 8.101, 11.107], [3.657, 9.917, 13.392], [1.253, 9.889, 14.459], [0.076, 7.246, 5.494], [8.375, 7.474, 13.08], [6.92, 10.474, 6.507], [3.387, 6.998, 17.903], [5.449, 0.636, 6.84], [6.545, 5.991, 6.78], [4.824, 5.096, 12.227], [3.738, 6.014, 6.503], [5.057, 3.62, 8.254], [6.803, 3.874, 10.182], [7.717, 6.801, 6.024], [5.443, 2.107, 6.161], [2.614, 6.814, 5.67], [1.752, 9.341, 6.136], [2.007, 7.33, 10.24], [5.653, 4.68, 9.318], [9.348, 0.839, 7.479], [1.266, 7.563, 7.863], [5.174, 9.495, 10.145], [9.539, 5.99, 7.468], [3.376, 6.123, 8.088], [10.022, 7.902, 17.133], [7.727, 5.956, 13.131], [9.103, 8.836, 6.609], [2.636, 6.145, 14.087], [0.601, 1.683, 9.587], [10.342, 3.314, 7.508], [8.469, 2.417, 11.663], [8.275, 3.87, 10.856], [9.23, 7.217, 6.424], [1.39, 0.739, 15.334], [2.44, 8.979, 13.779], [4.682, 5.117, 10.562], [9.266, 4.275, 9.617], [1.646, 1.08, 10.736], [4.172, 0.146, 9.466], [1.152, 8.414, 11.111], [8.452, 4.992, 12.027], [10.218, 4.154, 16.715], [1.353, 9.974, 10.739], [8.705, 8.552, 11.888], [7.96, 9.428, 8.704], [2.578, 1.828, 14.88], [7.388, 8.45, 10.947], [6.523, 4.466, 6.212], [3.907, 4.44, 6.075], [3.986, 0.092, 6.321], [6.84, 9.602, 9.948], [1.427, 7.761, 6.246], [8.323, 10.082, 7.277], [6.622, 0.736, 13.011], [3.511, 5.923, 12.735], [5.176, 6.732, 6.313], [1.083, 5.178, 8.899], [6.45, 5.825, 8.43], [5.37, 0.556, 8.46], [7.335, 1.311, 20.312], [2.157, 8.127, 19.909], [7.508, 4.334, 22.683], [7.911, 5.636, 18.772], [5.363, 8.131, 17.619], [9.35, 8.163, 19.997], [7.509, 8.115, 24.062], [0.513, 6.868, 22.481], [4.008, 4.34, 22.693], [5.759, 5.451, 22.966], [4.006, 8.118, 24.068], [8.436, 10.228, 16.265], [5.759, 0.206, 22.975], [0.508, 4.339, 22.692], [9.258, 1.569, 24.455], [6.359, 3.012, 19.963], [2.257, 1.574, 24.462], [4.008, 2.87, 24.086], [5.758, 1.571, 24.453], [0.477, 6.977, 20.405], [7.725, 6.911, 20.292], [7.816, 0.651, 18.552], [2.258, 9.266, 24.499], [2.258, 4.019, 24.506], [9.29, 5.758, 20.931], [0.193, 10.2, 18.702], [9.255, 4.014, 24.504], [0.511, 9.593, 22.683], [4.001, 1.621, 22.499], [5.84, 5.857, 20.734], [2.257, 6.824, 24.446], [4.125, 1.4, 19.145], [7.507, 1.616, 22.497], [1.718, 2.826, 19.978], [2.26, 3.672, 17.247], [9.191, 0.588, 20.915], [7.731, 1.999, 15.113], [6.833, 0.181, 15.014], [5.224, 1.383, 15.254], [3.996, 6.869, 22.482], [3.758, 5.143, 17.138], [0.51, 8.116, 24.067], [5.76, 9.262, 24.494], [2.258, 0.212, 22.98], [7.508, 9.589, 22.676], [0.532, 5.879, 18.75], [3.902, 9.641, 17.979], [4.007, 9.593, 22.683], [8.89, 9.309, 18.042], [0.508, 2.869, 24.087], [3.972, 10.042, 19.971], [9.26, 6.819, 24.434], [0.467, 1.117, 20.145], [9.258, 5.45, 22.966], [2.258, 5.456, 22.971], [3.861, 6.592, 20.182], [5.762, 0.205, 20.856], [5.761, 4.016, 24.505], [7.223, 8.174, 18.494], [2.262, 0.258, 20.843], [5.756, 6.822, 24.433], [0.51, 1.621, 22.5], [7.508, 2.867, 24.083], [7.552, 3.81, 17.055], [9.923, 2.483, 18.948], [9.257, 9.259, 24.492], [4.152, 4.745, 19.192], [6.333, 4.417, 18.524], [9.26, 0.206, 22.976], [4.973, 8.241, 19.822], [7.507, 6.863, 22.479], [0.752, 3.946, 18.561], [1.715, 8.174, 12.588], [1.681, 8.673, 17.686], [3.868, 1.378, 16.97], [8.844, 10.152, 12.326], [5.663, 6.08, 17.231], [1.237, 3.704, 15.172], [5.003, 3.502, 17.023], [1.952, 0.223, 16.761], [3.806, 2.96, 20.535], [6.313, 3.532, 15.136], [7.849, 5.387, 14.663], [3.354, 5.126, 15.19], [0.125, 1.716, 15.458], [2.788, 7.672, 14.752], [2.218, 5.625, 20.908], [5.871, 9.161, 16.038], [3.883, 1.516, 13.027], [1.145, 5.556, 14.08], [8.927, 1.971, 16.908], [8.862, 5.844, 16.739]]}, "structure_after_r2SCAN": {"cell_angstrom": [10.5, 10.5, 30.0], "elements": "O O Si Si Si Si O Si O O O Si O O O O O O O O Si Si Si Si O O O O O O O Si O O O O O O Si O Si O O O Si Si Si Si O O Si Si Si O O O Si O O O O O O Si Si Si O O O O O O Hf O O O Hf O Hf O O Hf Hf O Hf O O O O Hf O Hf Hf O O O O O O O O O O O O O O O O Hf O O Hf Hf O Hf O O O O Hf Hf Hf O Hf Hf Hf Hf O O O O O O Hf O O O O Hf Hf O O Hf O Dy Dy O O Sm O O Dy Dy O O O O O O Sm O Dy Dy", "tags": "01000011111001110101001001000010001001101101101111101111101100010011000011211122222122212221112211222121211111121222211212121221121122211211212111111111111111111111", "positions_angstrom": [[1.488, 1.186, 7.294], [3.393, 1.256, 10.346], [5.208, 3.607, 6.638], [2.001, 6.512, 8.859], [0.108, 1.765, 7.988], [2.524, 10.424, 7.068], [1.745, 2.006, 12.024], [7.858, 1.051, 11.817], [4.928, 4.047, 12.955], [6.21, 6.292, 12.498], [7.246, 0.696, 10.364], [10.142, 4.735, 8.288], [2.964, 9.984, 8.587], [10.104, 8.251, 11.028], [3.674, 10.201, 13.297], [1.16, 10.264, 14.137], [0.076, 7.246, 5.494], [8.51, 7.638, 13.029], [6.92, 10.474, 6.507], [3.178, 7.429, 17.665], [5.449, 0.636, 6.84], [6.545, 5.991, 6.78], [4.852, 5.461, 12.138], [3.738, 6.014, 6.503], [5.057, 3.62, 8.254], [6.78, 3.904, 10.221], [7.717, 6.801, 6.024], [5.443, 2.107, 6.161], [2.614, 6.814, 5.67], [1.752, 9.341, 6.136], [2.02, 7.376, 10.214], [5.653, 4.68, 9.318], [9.348, 0.839, 7.479], [1.266, 7.563, 7.863], [5.188, 9.548, 10.186], [9.539, 5.99, 7.468], [3.376, 6.123, 8.088], [9.846, 8.364, 16.922], [7.751, 6.184, 13.027], [9.103, 8.836, 6.609], [2.517, 6.609, 13.807], [0.569, 1.738, 9.565], [10.342, 3.314, 7.508], [8.532, 2.526, 11.607], [8.275, 3.97, 10.85], [9.23, 7.217, 6.424], [1.229, 1.13, 15.012], [2.415, 9.328, 13.664], [4.675, 5.248, 10.495], [9.238, 4.342, 9.596], [1.659, 1.189, 10.676], [4.172, 0.146, 9.466], [1.199, 8.518, 11.037], [8.453, 5.108, 12.006], [10.085, 4.533, 16.433], [1.406, 10.082, 10.696], [8.775, 8.715, 11.839], [7.96, 9.428, 8.704], [2.444, 2.21, 14.625], [7.424, 8.575, 10.963], [6.523, 4.466, 6.212], [3.907, 4.44, 6.075], [3.986, 0.092, 6.321], [6.851, 9.68, 9.936], [1.427, 7.761, 6.246], [8.323, 10.082, 7.277], [6.606, 0.918, 12.849], [3.599, 6.38, 12.603], [5.176, 6.732, 6.313], [1.083, 5.178, 8.899], [6.45, 5.825, 8.43], [5.37, 0.556, 8.46], [7.107, 1.807, 20.012], [1.895, 8.61, 19.58], [7.266, 4.867, 22.383], [7.684, 6.168, 18.513], [5.164, 8.573, 17.362], [9.131, 8.669, 19.732], [7.267, 8.648, 23.762], [0.272, 7.401, 22.181], [3.767, 4.872, 22.393], [5.517, 5.983, 22.666], [3.765, 8.651, 23.768], [8.336, 10.659, 16.024], [5.517, 0.739, 22.675], [0.267, 4.872, 22.392], [9.016, 2.102, 24.155], [6.102, 3.497, 19.718], [2.016, 2.107, 24.162], [3.766, 3.403, 23.786], [5.517, 2.104, 24.152], [0.229, 7.435, 20.091], [7.471, 7.444, 20.016], [7.616, 1.143, 18.262], [2.017, 9.799, 24.199], [2.017, 4.551, 24.205], [9.043, 6.274, 20.642], [-0.0, 10.704, 18.422], [9.013, 4.547, 24.204], [0.269, 10.126, 22.382], [3.759, 2.154, 22.199], [5.616, 6.351, 20.423], [2.015, 7.356, 24.146], [3.894, 1.869, 18.864], [7.265, 2.149, 22.197], [1.541, 3.301, 19.741], [2.128, 4.02, 16.977], [8.959, 1.095, 20.619], [7.58, 2.419, 14.898], [6.708, 0.581, 14.863], [5.092, 1.796, 15.064], [3.755, 7.402, 22.182], [3.562, 5.576, 16.873], [0.268, 8.649, 23.767], [5.519, 9.795, 24.194], [2.017, 0.745, 22.68], [7.267, 10.122, 22.376], [0.23, 6.29, 18.431], [3.721, 10.11, 17.682], [3.765, 10.126, 22.382], [8.717, 9.778, 17.828], [0.266, 3.402, 23.787], [3.744, 10.525, 19.676], [9.018, 7.352, 24.134], [0.259, 1.605, 19.884], [9.017, 5.983, 22.666], [2.016, 5.989, 22.671], [3.605, 7.077, 19.865], [5.542, 0.702, 20.553], [5.52, 4.549, 24.205], [6.997, 8.69, 18.267], [2.039, 0.735, 20.555], [5.515, 7.355, 24.133], [0.268, 2.154, 22.2], [7.266, 3.4, 23.783], [7.421, 4.204, 16.933], [9.766, 2.962, 18.675], [9.015, 9.792, 24.192], [3.917, 5.214, 18.93], [6.141, 4.909, 18.291], [9.018, 0.739, 22.675], [4.736, 8.724, 19.565], [7.265, 7.395, 22.178], [0.625, 4.368, 18.28], [1.824, 8.35, 12.505], [1.487, 9.127, 17.392], [3.629, 1.877, 16.704], [8.889, 10.313, 12.248], [5.453, 6.527, 16.966], [1.053, 4.126, 14.77], [4.833, 3.969, 16.797], [1.746, 0.638, 16.462], [3.643, 3.439, 20.254], [6.193, 3.965, 15.007], [7.762, 5.678, 14.569], [3.089, 5.524, 14.948], [-0.06, 2.068, 15.087], [2.672, 8.052, 14.698], [1.952, 6.138, 20.598], [5.746, 9.544, 15.795], [3.938, 1.848, 12.874], [1.043, 6.012, 13.61], [8.826, 2.395, 16.648], [8.79, 6.259, 16.615]]}, "notes_on_the_results": {"known_limit": "Where our DFT code holds a lanthanide's 4f shell in the core, it uses pslibrary's PAW files with an added f projector. That projector was set by agreement with VASP, so a repeat in VASP isn't wholly independent. "}, "run_times": ["melt and quench of 2 cells with the learned potential PET-MAD, 64 runs (164 atoms): 2,102 to 5,793 s each on 4 vCPUs (AMD EPYC, Intel Xeon).", "r²SCAN relaxation in our DFT code, 128 runs (164 atoms): 162 to 1,256 s each on 16 vCPUs (AMD EPYC, Intel Xeon).", "HSE06 single point in our DFT code, 4 runs (164 atoms): 432 to 1,277 s each on 16 vCPUs (AMD EPYC, Intel Xeon)."]}